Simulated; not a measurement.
{"formula": "WCoNi6", "space_group": "Fmmm", "property": "magnetic ground state among collinear orders", "method": {"name": "r²SCAN", "program": "dft", "known_error": "On metals of V to Ni other than oxides and halides in our tests, it told rightly whether a magnet has a net moment or is an antiferromagnet in 82 of 96, made strong magnets' net moments 14% too large on average, and gave moments to 13 of 22 that have no magnetic order. Its competing phases and elements may have used any of our builds. Put on one zero, their energies agreed within 0.13 meV per atom in nine of ten, but about one magnetic run in fifty ended in another state."}, "notes": ["The moments are spins alone, and a site's is that within a sphere whose radius is about 0.4 of its atom's shortest bond.", "A label such as Ni1 counts that element's sites, in the structure's order.", "The values with spin–orbit coupling rest on a further run, with no atom moved and the spins started along c. All the others leave it out.", "r²SCAN puts the magnetic metals Cr, Fe and Co too low in energy beside many of their compounds, so one that has been made can seem unstable, most of all where that element is among its competing phases.", "Plain r²SCAN's moments in the antiferromagnetic metals that we tested were about right where the measured ones are large, but 1 to 2 μB too high where those are about 2 μB or less. Plain r²SCAN also gives moments, small or large, to many metals that have no magnetic order."], "caution": "Some of these results are doubtful; see the notes after them.", "structure": {"cell": {"a": 5.04, "b": 7.112, "c": 9.917}, "sites": [["W", "4a", 0, 0, 0], ["Co", "4b", 0, 0, 0.5], ["Ni", "8i", 0, 0, 0.2521], ["Ni", "16j", 0.25, 0.25, 0.1263]], "relaxed_in": "r²SCAN", "starting_structure": "a calculated one from the Alexandria database"}, "values": {"magnetic_order": "antiferromagnetic", "kind_of_order_is_decided_in_this_method": true, "net_moment_μB_per_formula_unit": 0.0, "site_moments_μB": {"Co": [1.81, -1.81], "Ni1": [0.31, -0.31], "Ni2": [0.29, -0.29, 0.02, -0.02]}, "with_spin_orbit": {"sizes_of_spin_moments_μB": {"Co": 1.8, "Ni": {"from": 0.02, "to": 0.31}}}, "without_it_on_the_same_k_points": {"sizes_of_spin_moments_μB": {"Co": 1.81, "Ni": {"from": 0.02, "to": 0.31}}}, "list_of_orders": [{"order": "the ground state's order (spins opposed in half of the Co–Co pairs at 4.37 Å, all at 5.03 Å, half at 5.55 Å and half at 6.10 Å)", "energy_meV_per_magnetic_atom": -2.5}, {"order": "spins opposed in half of the Co–Co pairs at 4.37 Å, all at 5.03 Å, half at 5.55 Å and none at 6.10 Å", "energy_meV_per_magnetic_atom": -0.4}, {"order": "parallel spins", "energy_meV_per_magnetic_atom": 0}, {"order": "spins opposed in half of the Co–Co pairs at 4.37 Å, all at 5.03 Å, half at 5.55 Å and all at 6.10 Å", "energy_meV_per_magnetic_atom": 2.8}, {"order": "spins opposed in all of the Co–Co pairs at 4.37 Å, none at 5.03 Å, none at 5.55 Å and all at 6.10 Å", "energy_meV_per_magnetic_atom": 36}]}, "ground_state": {"method": "r²SCAN", "program": "dft", "energy_above_hull_meV_per_atom": 79}, "notes_on_the_results": {"notes": ["By their coarse meshes of k-points, the list's energies can be several meV off.", "Spins are opposed in half of the Co–Co pairs at 4.36 Å and in all at 5.04 Å. The spins form alternating (111) layers, 3.8 Å apart.", "This is the lowest state found from nine collinear starts. The list's distances and energies, per Co, are from rougher runs with fewer k-points, on the structure relaxed from parallel spins. With the two compared states relaxed and with the full k-points, this state lies 5.6 meV per Co below parallel spins. The list leaves out further states, from +10.2 up.", "In its magnetic order, a distortion strains the crystal by up to 0.2%, which is averaged out in the structure that is given."]}}